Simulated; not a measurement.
{"formula": "SrTiO3", "space_group": "Pm-3m", "property": "phonon spectrum", "method": {"name": "harmonic phonons by finite displacements in r²SCAN", "program": "Our DFT code for the forces and phonopy 4.13 for the interpolation, with our own scripts for the force constants and sums", "known_error": "In our tests of r²SCAN, 11 of 136 crystals with a measured structure had an imaginary mode, and in 7 crystals whose lowest mode was at 20i to 73i cm⁻¹, VASP's lay within 9 cm⁻¹ of it."}, "notes": ["The force constants are from frozen waves at 6 distinct wavevectors, on a superlattice that is at least 13 Å across.", "The LO–TO splitting is from Born charges and ε∞ found by perturbation theory in our DFT code with r²SCAN.", "The optical frequencies at Γ are without the shift of the longitudinal modes.", "The zone's boundary is listed only where a wave doubles the cell.", "The dispersion's lines are in the reciprocal axes of the conventional cell, and run from Γ up to the wave that doubles the primitive cell. A point with * is interpolated, which is least sure for the lowest branches, and can make a real mode imaginary. At ζ = 0 the longitudinal modes have their shift for that direction.", "A negative frequency is an imaginary one.", "The remaining notes are on the crystal's structure and ground state.", "The gap in r²SCAN is typically 20 to 30% too narrow, by our tests."], "caution": "Some of these results are doubtful; see the notes after them.", "values": {"has_imaginary_modes": true, "most_imaginary_frequency_cm-1": -86, "most_imaginary_at": "Γ", "highest_frequency_cm-1": 842, "optical_frequencies_at_gamma_cm-1": [-86, -86, -86, 161, 161, 161, 250, 250, 250, 536, 536, 536], "highest_longitudinal_frequency_at_gamma_cm-1": 773, "frequencies_at_zone_boundary_cm-1": {"R": [-57, -57, -57, 136, 136, 136, 435, 435, 435, 443, 443, 443, 476, 476, 841], "M": [52, 98, 107, 115, 115, 268, 268, 332, 332, 454, 471, 482, 482, 503, 806], "X": [89, 89, 109, 109, 169, 174, 174, 278, 289, 325, 325, 503, 503, 547, 755]}, "dispersion_cm-1": {"(ζ, 0, 0)": {"ζ = 0": [-86, -86, 0, 0, 0, 160, 161, 161, 250, 250, 250, 466, 536, 536, 773], "ζ = 1/8*": [-54, -54, 58, 58, 82, 160, 160, 179, 256, 258, 258, 475, 532, 532, 781], "ζ = 1/4*": [43, 43, 118, 118, 133, 157, 157, 223, 271, 281, 281, 500, 522, 522, 788], "ζ = 3/8*": [74, 74, 122, 122, 160, 169, 169, 263, 284, 310, 310, 510, 510, 530, 772], "ζ = 1/2": [89, 89, 109, 109, 169, 174, 174, 278, 289, 325, 325, 503, 503, 547, 755]}, "(ζ, ζ, 0)": {"ζ = 0": [-86, -86, 0, 0, 0, 160, 161, 161, 250, 250, 250, 466, 536, 536, 773], "ζ = 1/8*": [-24, 60, 93, 106, 122, 159, 177, 206, 248, 265, 280, 478, 528, 535, 779], "ζ = 1/4": [63, 93, 127, 130, 169, 214, 238, 238, 296, 340, 349, 497, 506, 530, 792], "ζ = 3/8*": [86, 105, 112, 120, 121, 258, 265, 294, 322, 424, 439, 474, 499, 517, 802], "ζ = 1/2": [52, 98, 107, 115, 115, 268, 268, 332, 332, 454, 471, 482, 482, 503, 806]}, "(ζ, ζ, ζ)": {"ζ = 0": [-86, -86, 0, 0, 0, 160, 161, 161, 250, 250, 250, 466, 536, 536, 773], "ζ = 1/8*": [69, 69, 117, 136, 136, 186, 204, 204, 236, 289, 289, 479, 531, 531, 780], "ζ = 1/4*": [106, 106, 112, 170, 170, 187, 302, 310, 310, 374, 374, 488, 517, 517, 812], "ζ = 3/8*": [93, 105, 105, 122, 130, 130, 387, 391, 391, 433, 433, 472, 491, 491, 840], "ζ = 1/2": [-57, -57, -57, 136, 136, 136, 435, 435, 435, 443, 443, 443, 476, 476, 841]}}, "density_of_states": {"bin_width_cm-1": 50, "percent_of_modes": [1, 6, 20, 11, 8, 7, 7, 7, 5, 9, 12, 0, 0, 0, 0, 4, 3], "percent_imaginary": 0.3}, "mean_frequency_cm-1": null, "zero_point_energy_meV_per_atom": null, "vibrational_entropy_J_per_K_mol_atoms": null, "isochoric_heat_capacity_J_per_K_mol_atoms": null}, "measured": ["The measured standard entropy is 21.83 J/(K·mol of atoms), from galvanic measurements (quoted by Guguschev et al., arXiv:1310.2117, 2013).", "The measured highest infrared-active phonon that isn't an LO mode is 546 cm⁻¹, at room temperature, by infrared reflectivity, on a bulk crystal (Xu et al., Nature Communications, 2024).", "A measured entropy includes any share of the spins and of the conduction electrons, and what expansion adds, which a value at a fixed volume leaves out.", "A measured frequency includes anharmonicity, which a harmonic one leaves out, and a mode that the measurement doesn't see can lie higher.", "Measured: highest zone-centre phonon 546 cm⁻¹ (cubic perovskite, earlier experimental reports).", "Measured: highest zone-centre phonon 546.1 cm⁻¹ (cubic perovskite, single crystal, 300 K, FTIR reflectivity).", "Measured: highest zone-centre phonon 544 cm⁻¹ (cubic perovskite, single crystal, 300 K, infrared ellipsometry)."], "structure": {"cell": {"a": 3.907}, "sites": [["Sr", "1a", 0, 0, 0], ["Ti", "1b", 0.5, 0.5, 0.5], ["O", "3c", 0, 0.5, 0.5]], "relaxed_in": "r²SCAN", "starting_structure": "a measured one from the Crystallography Open Database"}, "ground_state": {"method": "r²SCAN", "program": "our DFT code", "energy_above_hull_meV_per_atom": 0, "magnetic_order": "none"}, "notes_on_the_results": {"notes": ["There are imaginary modes at 2 of the 6 wavevectors that were calculated. The lowest calculated mode is 86i cm⁻¹ at Γ. It has 67% of its kinetic energy on O and 28% on Ti. O moves furthest. So the crystal would distort at 0 K, unless zero-point motion prevents it. Heat can make such a structure stable, which harmonic phonons can't show.", "The sums over the modes don't count as values, since they need every mode to be real. With every imaginary mode, which is 0.3% of all, taken as a real one of the same size, the sums over the zone give a mean frequency of 316 cm⁻¹, a zero-point energy of 58.8 meV per atom, and at 298 K an entropy of 22.6 and a heat capacity of 20.0 J/(K·mol of atoms). The lowest gap in the spectrum runs from 547 to 755 cm⁻¹."]}, "run_times": {"this_property": ["Our DFT code, r²SCAN single point, 10 runs: from 5 s (5 atoms, 8×8×8 k-mesh) to 72 s (10 atoms, 256 k-points) on 4 vCPUs (Intel Xeon), summing to 5.2 min.", "Our DFT code, r²SCAN single point, 6 runs (20 atoms, 128 k-points): 14 to 23 s each on 16 vCPUs (Intel Xeon), summing to 1.9 min.", "Our DFT code, r²SCAN DFPT permittivity and Born charges with their ground state (5 atoms, 256 k-points, 256-point k-mesh for the field's response in a reduced basis): 34 s on 4 vCPUs (Intel Xeon).", "phonopy, phonon spectrum and thermal properties from given force constants (5 atoms): 3 s on 4 vCPUs (AMD EPYC).", "phonopy, phonon density of states from given force constants (5 atoms): 2 s on 4 vCPUs (AMD EPYC).", "phonopy, phonon dispersion from given force constants (5 atoms): 2 s on 4 vCPUs (AMD EPYC).", "Together these used 53 vCPU-minutes."]}}